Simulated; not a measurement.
{"formula": "Y2IrZn", "space_group": "P2_1/m", "property": "Mössbauer parameters", "of": {"nucleus": "193Ir"}, "method": {"name": "r²SCAN", "program": "dft", "known_error": "These runs use's own PAW data, which differ from the ground state's."}, "notes": ["Spin–orbit coupling is left out, which can move the gradients at and beside Ir. In our tests it moved some heavy elements' by next to nothing, and Bi's in Bi₂Se₃ by over half."], "caution": "The crystal's structure or ground state is in some doubt; see the notes after the results.", "structure": {"cell": {"a": 5.668, "b": 4.338, "c": 7.774, "beta": 111.33}, "sites": [["Y", "2e", 0.2112, 0.25, 0.4387], ["Y", "2e", 0.23, 0.25, 0.9202], ["Ir", "2e", 0.6401, 0.25, 0.2828], ["Zn", "2e", 0.6538, 0.25, 0.7858]], "relaxed_in": "r²SCAN", "starting_structure": "a calculated one from the Alexandria database"}, "values": {"sites": {"Ir": {"isomer_shift_mm_per_s": 2.0, "quadrupole_splitting_mm_per_s": 2.66, "Vzz_1e21_V_per_m2": 16.2, "asymmetry": 0.63, "Vzz_axis": "at 82° to its shortest bond (to Zn)"}}}, "ground_state": {"method": "r²SCAN", "program": "dft", "energy_above_hull_meV_per_atom": 9, "magnetic_order": "none"}, "notes_on_the_results": {"notes": ["The parameters are for atoms at rest. Velocities are for the γ ray of 73 keV. The splitting has the sign of eQVzz, for the ground level's tabulated quadrupole moment Q of +751 mb (Stone, IAEA, INDC(NDS)-0833, 2021).", "By Löwdin's projections in the DFT code, Ir's d orbitals hold 8.27 electrons, and dxy + dx²−y² − (dxz + dyz)/2 − dz² is −0.01, with z along the axis of Vzz. These counts move charge from anions to cations, so they compare only between sites with like neighbours, and to about 0.03 electron. A positive imbalance makes Vzz more positive, but uneven p orbitals, which aren't counted, often outweigh it.", "The isomer shift is against Ir metal, from the density at the nucleus by a straight line that is fitted to the measured shifts of 7 sites. So few sites make the known error itself unsure, and five of them are complex ions, which we calculated in salts of our own choice.", "The remaining notes are on the crystal's structure and ground state.", "Learned potentials relaxed some other structures of this formula and put them higher, and DFT didn't calculate them, so one may still be lower."]}, "run_times": {"this_property": ["r²SCAN single point with electric field gradients (8 atoms, 2,288 k-points): 90 s on 16 vCPUs (Intel Xeon).", "r²SCAN single point with electric field gradients on a coarser k-mesh as a check (8 atoms, 1,056 k-points): 71 s on 4 vCPUs (Intel Xeon).", "r²SCAN single point (8 atoms, 528 k-points): 15 s on 16 vCPUs (AMD EPYC).", "Together these used 33 vCPU-minutes."]}}